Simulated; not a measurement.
{"formula": "NbPdAs2", "space_group": "Pnma", "property": "optical response and colour of a metal", "method": {"name": "r²SCAN", "program": "dft", "known_error": "In our tests on 21 metals, its reflectance near 633 nm missed the measured one by 4 percentage points in the median, but by 19 to 28 in copper, TiN and AuAl₂, and in an earlier test by 38 in VN."}, "notes": ["The spectrum is that of independent particles, without local fields or spin–orbit coupling. The free electrons' damping isn't calculated, but taken as 0.1 eV. The transitions between bands are smeared by 0.1 eV, and their lifetimes, which would smooth peaks and dips, are left out.", "A reflectance is a flat surface's at normal incidence, and the colour is that of its mirror reflection in daylight. They and ε are means over polarisations. The film is free-standing and has that mean ε, and the sunlight is AM1.5G. The sphere is far smaller than the wavelength, and a value for a range is a mean over photon energy.", "The lowest plasmon is taken as the first energy at which ε₁ rises through zero with an ε₂ under 2, or under 5 if that zero is sharp. The strongest peak of energy loss can lie far higher. Over 8 eV ε₁ often grazes zero, so the plasmon can be many eV wide, and another zero could have counted. Its energy hasn't been tested against measurement."], "structure": {"cell": {"a": 5.855, "b": 3.55, "c": 12.906}, "sites": [["Nb", "4c", 0.0134, 0.25, 0.1699], ["Pd", "4c", 0.0261, 0.25, 0.4086], ["As", "4c", 0.1607, 0.25, 0.7014], ["As", "4c", 0.1749, 0.25, 0.9638]], "relaxed_in": "r²SCAN", "starting_structure": "a calculated one from the Alexandria database"}, "values": {"unscreened_plasma_energy_of_free_electrons_eV": 3.01, "least_unscreened_plasma_energy_over_polarisations_eV": 2.43, "polarisation_of_plasmon_and_onset": "along b", "lowest_plasmon_eV": 19.66, "interband_onset_eV": null, "reflectance_percent": {"450 nm": 47, "550 nm": 48, "633 nm": 50, "650 nm": 51}, "permittivity_at_633_nm": {"ε1": 4.1, "ε2": 19}, "interband_ε2": {"0.5 eV": 42, "0.75 eV": 38, "1 eV": 37, "1.25 eV": 34, "1.5 eV": 27, "2 eV": 18, "3 eV": 17, "5 eV": 12}, "colour_CIELAB": {"L*": 75, "a*": 1, "b*": 1, "C*": 1}, "sunlight_absorbed_by_an_opaque_piece_percent": 46, "daylight_through_a_10_nm_film_percent": 24, "width_of_hyperbolic_range_eV": 0.0, "absorption_of_a_small_sphere_in_water_um2_per_um3": {"400 to 700 nm": 12, "700 to 1350 nm": 4.5}, "mean_interband_ε2_from_800_to_2500_nm": 36}, "ground_state": {"method": "r²SCAN", "program": "dft", "energy_above_hull_meV_per_atom": 0, "magnetic_order": "none"}, "notes_on_the_results": {"notes": ["The free electrons' plasma energy is 3.01 eV (3.2 along a, 3.4 along b and 2.4 along c). The plasmon is given for light polarised along b, where the crystal conducts best. That polarisation's ε₁ first rises through zero at 0.52 eV, but with an ε₂ of 62 that is too damped to count as a plasmon. The lowest zero that is sharp, or has little loss, is the plasmon at 19.66 eV.", "For light polarised along b, the ε₂ of the transitions between bands is already over 1 at 0.3 eV, the lowest energy that is looked at, so no onset is given. A clear window, in which it stays under 1 just above the plasmon, is looked for only where the plasmon lies under 5 eV.", "At 633 nm, by axis, ε is 7.2 + 18i along a, −2.5 + 20i along b and 7.5 + 18i along c. Depending on the polarisation, it reflects 47% along a, 56% along b and 48% along c, a contrast of 9 points.", "The absorption of a small sphere of it in water has no strong, clear peak between 0.5 and 5 eV, but rises to 42 μm² per μm³ by 5 eV. The sphere's plasmon needs ε₁ near −3.5 and a small ε₂.", "From 1.28 eV to 2.15 eV, ε₁ is negative for one polarisation and positive for another, and that is the widest of several such stretches. But to count as hyperbolic it has to be larger in size than ε₂ in both, and no such range is 0.05 eV wide. Within that stretch it comes nearest at 1.80 eV, where ε is 5.4 + 18i along a, −5.2 + 25i along b and 7.9 + 19i along c."]}, "run_times": {"this_property": ["r²SCAN single point with independent-particle optics (16 atoms, 240 k-points, 120-point k-mesh for the optics, 244 bands, k·p interpolation between the k-points): 55 s on 16 vCPUs (AMD EPYC)."]}}